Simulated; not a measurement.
{"material": "amorphous In₇₅Si₁₃Sn₁₂ oxide", "family": "amorphous oxide semiconductors", "design": {"base": "In", "second": "Sn", "second_percent": 12, "third": "Si", "third_percent": 13, "fourth": null, "fourth_percent": 0}, "nominal_atomic_percent": {"In": 28.57, "O": 61.9, "Si": 4.95, "Sn": 4.57}, "method": "The learned potential PET-MAD-S 1.6 cooled 6 melts of about 98 atoms (starting temperature 3000 to 3600 K) at 70 to 200 K/ps, with its pressure corrected to DFT's, to 45% of their starting temperature, and then to 300 K in a few ps. r²SCAN+rVV10 then relaxed each glass's atoms and volume at 0 K. Springs kept the hot anions from pairing. So fast a quench leaves more disorder than a real glass has, and the composition may really crystallise or unmix. VASP then calculated the cells in r²SCAN+rVV10 at one k-point, without spin. A cell counts as relaxed if no force is over 0.15 eV/Å. A learned potential proposes how the ions follow a strain or a field, and directions in which it slides are pinned. That can leave one cell's modulus a fifth too high. The moduli are Voigt's averages, an upper bound. Neighbours are counted within 1.32 times the cation's usual distance to its three nearest anions, and their means are over the cations. The mean bond length averages each kind of bond's median. The formation energy is from the elements' crystals and molecules, whose runs had their own cutoff and k-meshes, with no correction. The electrons' responses are plain r²SCAN's. ε∞ is from our DFT code, by perturbation theory on a 3×3×3 mesh, with the cells as VASP had relaxed them. The ions' part of κ is VASP's, with Born charges from a finite field at one k-point. The spectrum is VASP's, of independent electrons on a 3×3×3 mesh, with the empty bands raised by HSE06's shift. Tauc's line is fitted where α is 30,000 to 200,000 per cm, and no gap is given where it ends well below the cells' lowest transitions. The index is at 633 nm, from our DFT code's ε∞, with that spectrum's dispersion.", "check_against_measurements": {"summary": "Against measurements on dense films and bulk glasses of oxides and oxynitrides, this method's mean error, and its root-mean-square error in a change, were: density 1% low and 5% (45 cases); Young's modulus 18% low and 21% (29 cases); index 1% high and 3% (34 cases); dielectric constant κ 3% low and 37% (76 cases); Tauc gap 13% low and 23% (31 cases, and 1 with no value). Over amorphous materials of all sorts, they were 1% high and 2% for 50 bond lengths, and 1% high and 13% for 53 coordination numbers. No formation energy or thermal conductivity was compared. Those cases had ε∞ from VASP's finite field at one k-point, so the index and κ with our DFT code's ε∞ haven't been compared with measurements.", "properties": {"density": {"bar": "met", "least_change_taken_as_resolved": "12%"}, "Young's modulus": {"bar": "missed, with an error in a change of 21% (23% among films), against a bar of 11% and 64% for predicting no change", "least_change_taken_as_resolved": "26%"}, "refractive index": {"bar": "missed, with an error in a change of 4.1% among films, against a bar of 3.5% and 19% for predicting no change", "least_change_taken_as_resolved": "7%"}, "dielectric constant κ": {"bar": "missed, with an error in a change of 37% (45% among films), against a bar of 15% and 90% for predicting no change", "least_change_taken_as_resolved": "57%"}, "mean bond length": {"bar": "missed, with an error in a change of 2.7% among films, against a bar of 2% and 22% for predicting no change", "least_change_taken_as_resolved": "4%"}, "mean coordination number": {"bar": "missed, with an error in a change of 13% (15% among films), against a bar of 10% and 69% for predicting no change", "least_change_taken_as_resolved": "17%"}}}, "density_g_per_cm3": {"mean": 6.241, "standard_error": 0.059, "cells": 5}, "youngs_modulus_gpa": {"mean": 101.765, "standard_error": 9.682, "cells": 3}, "refractive_index": {"mean": 2.053, "standard_error": 0.004, "cells": 3}, "static_dielectric_constant": {"mean": 14.697, "standard_error": 1.041, "cells": 3}, "mean_coordination": {"mean": 5.422, "standard_error": 0.045, "cells": 5}, "mean_bond_length_angstrom": {"mean": 2.09, "standard_error": 0.003, "cells": 5}, "formation_energy_ev_per_atom": {"mean": -1.947, "standard_error": 0.008, "cells": 5}, "reuss_lower_bound_on_youngs_modulus_gpa": 95.114, "neighbours": {"In": {"O": {"number": 5.607, "median_distance_angstrom": 2.151}}, "O": {"In": {"number": 2.582, "median_distance_angstrom": 2.151}, "Si": {"number": 0.319, "median_distance_angstrom": 1.636}, "Sn": {"number": 0.434, "median_distance_angstrom": 2.061}}, "Si": {"O": {"number": 4.042, "median_distance_angstrom": 1.636}}, "Sn": {"O": {"number": 5.739, "median_distance_angstrom": 2.061}}}, "notes_on_the_results": {"remarks": ["1 of the 6 melts showed Bragg peaks at first, and ended amorphous only when cooled again, faster.", "Cell 2 gave no elastic constants. They came out unstable, which this method's noise can cause.", "Cell 3 gave no relaxation. The relaxation stalled.", "Cell 6 gave no elastic constants. They came out unstable, which this method's noise can cause.", "HSE06's highest filled and lowest empty levels at Γ, which may be a defect's, lie 2.64, 2.51, 2.54 eV apart in the cells. It puts the six levels on each side of the gap 1.11 eV further apart, on average, than r²SCAN does.", "No Tauc gap is given, since the fitted line ends below the cells' lowest transitions.", "The cells' own indices are 2.060, 2.052, 2.046, and those cells' mean density is 6.162 g/cm³."]}, "run_times": ["r²SCAN response to a field in our DFT code, 3 runs (97 to 100 atoms): 27 to 30 s each on one H100."]}